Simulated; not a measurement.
{"reaction": "WCl5(NHtBu) → WCl5 + NHtBu", "what": "Loss of NHtBu from (tert-butylamido)pentachlorotungsten as a radical, in the gas", "ligands": {"NHtBu": "tert-butylamido"}, "about": "Each species is calculated as one uncharged molecule in vacuum, in its lowest form found, whatever its form in a real solid, liquid or vapour. Molecules are chosen to fill series, and some have never been made.", "series": ["Loss of X from WCl5X as a radical, in the gas"], "method": {"program": "The DFT code, in Gaussian basis sets, with all electrons and scalar relativity (X2C).", "structures": "Shapes, conformers and spins were searched with the learned potential OrbMol-v2. The lowest few of each spin were then relaxed in PBE0-D3(BJ), which also gave the harmonic vibrations. That used x2c-TZVPPall on C and H, and the energies' basis on other atoms.", "energies": "Single points on those structures, each with a search for lower electronic states, in x2c-TZVPPall (quadruple zeta from K on) with added diffuse functions, and with no counterpoise correction. Open shells are unrestricted, and so is a singlet where that lowers it. Each species has the spin that is lowest in ωB97M-V, which is the main method. ωB97M(2) is a double hybrid. Its second-order term can fail badly for a partly filled d shell, above all in the first row.", "CCSD(T)": "On restricted Hartree–Fock orbitals, in x2c-TZVPPall, plus MP2's change on going to x2c-QZVPPall with added diffuse functions. Hf to Hg instead have cc-pwCVTZ-PP and cc-pwCVQZ-PP, with core potentials. The valence is correlated, with any shells just under it, and the rest is frozen. It isn't extrapolated to a complete basis.", "thermal_terms": "An ideal gas at 1 bar, of rigid rotors with PBE0-D3(BJ)'s unscaled harmonic vibrations. The entropy of modes under about 100 cm⁻¹ is damped by Grimme's formula. Only one conformer counts, so entropies and free energies of floppy molecules are rough. All the methods share these terms, and the spin–orbit shift.", "charges_and_bond_orders": "Intrinsic charges and spin populations come from the DFT code's own form of intrinsic atomic orbitals, and bond orders are Wiberg–Mayer indices in similar orbitals.", "spin_orbit_coupling": "Its shift is that of self-consistent two-component PBE0, in a triple-zeta basis with spin–orbit core potentials on heavy atoms. A light degenerate radical has its first-order lowering instead, and a free F, Cl or Br atom has its hydride's shift plus that lowering (an atom's from the DFT code's built-in PBE atom)."}, "check_against_measurements": "This reaction counts as unchecked, as the check had too few cases like it. On 30 measured transition metals' bond enthalpies (nearly all to F, Cl or methyl, and none of them to Zr or Hf), ωB97M-V is off by a mean of 18 kJ/mol (4.8%), and passes the marks that were set beforehand.", "check_of_the_search": "Of 139 random reactions that were searched again, with 2.5 times the effort and other random starts, 0 of 263 species and 2 of 32 saddles came out over 4 kJ/mol lower. The largest fall in a barrier was 41 kJ/mol (13%). The reaction enthalpies moved by a mean of 0.1 kJ/mol (0.04%). That leaves out 1 whose repeat hadn't ended.", "doubts": ["WCl5 has a degenerate ground state, whose spin–orbit lowering (about 13 kJ/mol to first order) is treated only roughly, and may be missed in part or wholly. Every method shares that error.", "Some of these results are doubtful; see the notes after them."], "products_less_reactants": {"enthalpy_at_298_K_kJ_per_mol": {"ωB97M-V": 186.9, "PBE0-D3(BJ)": 203.5, "r²SCAN-D4": 212.6, "ωB97M(2)": 223.7, "CCSD(T)": 220.6}, "agreement": "The 5 values agree on its sign. They span 37 kJ/mol, or 20% of ωB97M-V's.", "its_parts_kJ_per_mol": {"ωB97M-V electronic energy": 207.2, "spin–orbit shift": -9.3, "PBE0-D3(BJ) zero-point energy": -12.0, "heating to 298 K": 0.9}, "PBE0-D3(BJ)_entropy_at_298_K_J_per_mol_K": 190, "ωB97M-V_Gibbs_energy_at_1_bar_kJ_per_mol": {"298 K": 130, "500 K": 90, "700 K": 51}, "D3(BJ)_dispersion's_part_of_PBE0's_value_kJ_per_mol": 29.8}, "the_broken_bond_in_PBE0-D3(BJ)": {"ligand": "NHtBu", "distances_Å": {"W–N": 1.925}, "bond_order": 1.18, "relaxed_force_constant_N_per_m": 346, "ligand's_intrinsic_charge_e": 0.01, "ligand's_Bader_charge_e": -0.19, "electronic_energy_to_part_the_unrelaxed_fragments_kJ_per_mol": 342, "their_relaxation_afterwards_kJ_per_mol": {"the rest": -104, "the ligand": -14}}, "ceilings_on_the_rate": {"method": "A rough ceiling, as no path was searched: the equilibrium constant, times the rate at which the two products would rejoin if every collision of hard spheres 5 Å across did so, and at most kT/h. A barrier to rejoining, a change of spin or the need to line up makes the real rate lower, perhaps by powers of ten. It's the forward rate alone, in the high-pressure limit, so a small molecule at a reactor's pressure can be far slower, and a surface far faster. The rates aren't checked against measurements, and an error of 10 kJ/mol changes one 8-fold at 300 °C. The methods share their entropies, whose error can be tenfold too, and isn't in the spread.", "200 °C": {"log10_of_the_rate_per_s": {"ωB97M-V": -0.9, "PBE0-D3(BJ)": -2.7, "r²SCAN-D4": -3.7, "ωB97M(2)": -4.9, "CCSD(T)": -4.6}, "spread_across_methods_in_powers_of_ten": 4.1, "in_ωB97M-V": {"set_by": "the products' parting", "ΔH_kJ_per_mol": 185, "log10_of_the_prefactor_of_exp(−ΔH/RT)_per_s": 19.6}}, "300 °C": {"log10_of_the_rate_per_s": {"ωB97M-V": 2.7, "PBE0-D3(BJ)": 1.2, "r²SCAN-D4": 0.4, "ωB97M(2)": -0.6, "CCSD(T)": -0.4}, "spread_across_methods_in_powers_of_ten": 3.4, "in_ωB97M-V": {"set_by": "the products' parting", "ΔH_kJ_per_mol": 184, "log10_of_the_prefactor_of_exp(−ΔH/RT)_per_s": 19.5}}, "400 °C": {"log10_of_the_rate_per_s": {"ωB97M-V": 5.2, "PBE0-D3(BJ)": 3.9, "r²SCAN-D4": 3.2, "ωB97M(2)": 2.4, "CCSD(T)": 2.6}, "spread_across_methods_in_powers_of_ten": 2.9, "in_ωB97M-V": {"set_by": "the products' parting", "ΔH_kJ_per_mol": 183, "log10_of_the_prefactor_of_exp(−ΔH/RT)_per_s": 19.4}}}, "species": [{"species": "WCl5(NHtBu)", "name": "(tert-butylamido)pentachlorotungsten", "formula": "C4H10Cl5NW", "spin": "singlet", "starts_relaxed": {"by the learned potential": 32, "by DFT, until clearly higher": 1}, "in_PBE0-D3(BJ)": {"bonds_to_the_centre": [{"ligand": "Cl", "count": 1, "distances_Å": {"W–Cl": 2.278}, "bond_order": 0.94, "relaxed_force_constant_N_per_m": 193, "ligand's_intrinsic_charge_e": -0.23}, {"ligand": "Cl", "count": 4, "distances_Å": {"W–Cl": 2.309}, "bond_order": 0.85, "relaxed_force_constant_N_per_m": 187, "ligand's_intrinsic_charge_e": -0.3}, {"ligand": "NHtBu", "count": 1, "distances_Å": {"W–N": 1.925}, "bond_order": 1.18, "relaxed_force_constant_N_per_m": 346, "ligand's_intrinsic_charge_e": 0.01}], "angles_degrees": {"Cl–W–Cl": [86, 89, 90, 92, 95, 172, 174], "Cl–W–N": [84, 90, 94, 175]}, "centre's_charge_e": {"intrinsic": 1.41, "Bader": 2.64}, "dipole_moment_D": 5.35, "highest_filled_level_eV": -8.05, "orbital_gap_eV": 3.47, "zero_point_energy_kJ_per_mol": 380.9, "entropy_at_298_K_J_per_mol_K": 548, "strongest_harmonic_infrared_bands_[cm⁻¹,km/mol]": [[359, 236], [983, 87], [1207, 101], [1221, 62], [1388, 75]], "atoms_Å": "W 0.000 0.000 0.000; Cl -1.533 0.129 -1.681; Cl -1.300 1.444 1.249; Cl -1.082 -1.707 1.134; Cl 1.683 0.004 1.576; Cl 1.081 -1.678 -1.176; C -0.316 3.293 -1.696; C 0.955 2.469 -1.851; C 2.165 3.372 -1.631; C 1.042 1.821 -3.230; N 1.023 1.411 -0.816; H -0.377 3.726 -0.698; H -0.298 4.104 -2.425; H -1.212 2.701 -1.869; H 2.135 3.826 -0.638; H 3.097 2.810 -1.734; H 2.175 4.174 -2.369; H 0.196 1.164 -3.418; H 1.959 1.239 -3.326; H 1.047 2.603 -3.992; H 1.942 1.452 -0.388"}}, {"species": "WCl5", "name": "tungsten pentachloride", "formula": "Cl5W", "spin": "doublet", "⟨S²⟩_in_ωB97M-V": 0.755, "starts_relaxed": {"by the learned potential": 16, "by DFT, until clearly higher": 6}, "in_PBE0-D3(BJ)": {"bonds_to_the_centre": [{"ligand": "Cl", "count": 2, "distances_Å": {"W–Cl": 2.3}, "bond_order": 0.88, "relaxed_force_constant_N_per_m": 226, "ligand's_intrinsic_charge_e": -0.32}, {"ligand": "Cl", "count": 2, "distances_Å": {"W–Cl": 2.233}, "bond_order": 1.04, "relaxed_force_constant_N_per_m": 250, "ligand's_intrinsic_charge_e": -0.21}, {"ligand": "Cl", "count": 1, "distances_Å": {"W–Cl": 2.219}, "bond_order": 1.07, "relaxed_force_constant_N_per_m": 264, "ligand's_intrinsic_charge_e": -0.18}], "angles_degrees": {"Cl–W–Cl": [89, 91, 116, 122, 177]}, "centre's_charge_e": {"intrinsic": 1.24, "Bader": 2.3}, "centre's_intrinsic_spin_population": 0.86, "dipole_moment_D": 0.67, "highest_filled_level_eV": -6.97, "orbital_gap_eV": 2.32, "zero_point_energy_kJ_per_mol": 17.0, "entropy_at_298_K_J_per_mol_K": 407, "strongest_harmonic_infrared_bands_[cm⁻¹,km/mol]": [[120, 22], [369, 156], [397, 149], [417, 9], [426, 81]], "atoms_Å": "W 0.000 0.000 0.000; Cl 0.737 0.326 -2.154; Cl -2.106 0.159 -0.725; Cl -0.787 -0.233 2.148; Cl 1.057 -1.947 0.122; Cl 0.979 1.917 0.596"}}, {"species": "NHtBu", "name": "tert-butylaminyl radical", "formula": "C4H10N", "smiles": "CC(C)(C)[NH]", "spin": "doublet", "⟨S²⟩_in_ωB97M-V": 0.754}], "notes_on_the_results": {"doubts": ["ωB97M-V's reaction energy is 34 kJ/mol below CCSD(T)'s 241 (both electronic), so the main value is unsure."]}, "run_times": ["search over shapes, conformers and spins, with the learned potential OrbMol-v2, 3 runs (6 to 21 atoms): 15 to 155 s each on 4 vCPUs (AMD EPYC).", "PBE0-D3(BJ) relaxations and vibrations, in the DFT code (21 atoms): 548 s on 16 vCPUs (AMD EPYC).", "single points in four functionals, with PBE0's charges and bond orders, in the DFT code (21 atoms): 313 s on 16 vCPUs (AMD EPYC).", "PBE0-D3(BJ) relaxations and vibrations, in the DFT code, 2 runs (6 to 15 atoms): 48 to 1,772 s each on 4 vCPUs (AMD EPYC).", "single points in four functionals, with PBE0's charges and bond orders, in the DFT code, 2 runs (6 to 15 atoms): 65 to 186 s each on 4 vCPUs (AMD EPYC).", "PBE0 single points without and with spin–orbit coupling, in the DFT code (21 atoms): 65 s on 8 vCPUs (AMD EPYC).", "CCSD(T) in a triple-zeta basis, and MP2 in a quadruple-zeta one, in the DFT code (21 atoms): 56 s on one H100.", "PBE0 single points without and with spin–orbit coupling, in the DFT code, 2 runs (6 to 15 atoms): 89 to 109 s each on 4 vCPUs (AMD EPYC).", "CCSD(T) in a triple-zeta basis, and MP2 in a quadruple-zeta one, in the DFT code, 2 runs (6 to 15 atoms): 133 to 639 s each on 16 vCPUs (AMD EPYC).", "PBE0-D3(BJ) single points of the two unrelaxed fragments, in the DFT code (6 atoms): 34 s on 8 vCPUs (AMD EPYC)."]}